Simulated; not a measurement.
{"property": "binding of a point defect to a dislocation", "host": "SiC", "host_structure": "zinc-blende", "dislocation": "30° Shockley partial", "burgers_vector": "1/6⟨112⟩, 1.78 Å long", "line": "⟨110⟩", "glide_plane": "{111}", "core": "Si core", "form": "glide set, with its core atoms paired along the line", "defect": "Ni in place of Si", "series": ["Substitutes for Si, and its vacancy, at the 30° Shockley partial (Si core) in 3C-SiC, by defect", "Ni in place of Si at the dislocations of 3C-SiC, by dislocation"], "definition": "The defect's energy in the perfect crystal less that at its best place found at the core, each over the same cell without it, so that a positive value means attraction. The defect is defined by the atoms added and removed, and may take any shape. The main value has the Fermi level at the middle of each method's own gap, and on each side the charge that HSE06 makes stable there, among those found. The cores' own bands keep their filling.", "cell": "A periodic cell of 576 atoms, 12.3 Å long along the line, has two straight dislocations of opposite sign, joined by a ribbon of intrinsic stacking fault. Each lies 15 Å from the nearest other, and the cell was strained to cancel its mean stress, except along the line. The two cores are chemically unlike. One dislocation takes the defect.", "method": "Plane-wave PAW DFT in our DFT code, at 0 K, with no vibrations or spin–orbit coupling. Every run has a cutoff of 330 eV (the middle of its fade, and below the program's default for many elements) and Gaussian smearing of 0.01 eV. r²SCAN relaxed the structures, at its own lattice. The values in HSE06 and a dielectric-dependent r²SCAN hybrid (15.3% exact exchange, which is 1/ε∞ in r²SCAN) are single points on those. Each supercell's energy follows our DFT code's search for lower electronic states, magnetic ones included. The reference is a perfect supercell of 576 atoms with the same length along the line. Forces are under 0.02 eV/Å, at the k-point (¼, ¼, ¼). Charged cells have Kumagai and Oba's correction, with r²SCAN's static permittivity (a mean of 9.8), and the two cells are aligned by the potential at the atoms farthest from the cores. A charge counts only where our own test finds its carriers bound to the defect, and not spread through the cell or along a core. A carrier that only a hybrid's own relaxation would trap is missed.", "search": "At the core the learned potential PET-OMat made 62 relaxations, from unlike sites and from random leaps. At each charge of the main search another learned potential relaxed 40 starts. DFT relaxed 18 structures: the lowest of those and some sites picked for their strain or bonding, and at other charges its own lowest and some with a bond opened. The perfect crystal was searched likewise, with 5 in DFT.", "known_errors": "This kind of calculation missed its small check against measurements. In Si, r²SCAN binds neutral O 44% and neutral B 90% more strongly than measured, and neutral Au 53% more weakly, though measurements average over sites. A weaker check of sites, mostly against images of nitride alloys, passed with 9 of 10: in eight cases in GaN, AlN and diamond (four from one experiment) r²SCAN puts the solute on the observed side of the core, as its size alone would, and in GaN it picks the dislocation that gathers more Al, but not the one that gathers more Mg. Binding energies in other hosts, and the charge levels, are unchecked. In 15 repeats, a cell with 1.8 times the atoms changed r²SCAN's binding by 0.025 eV (3%) on average, and by up to 0.08 eV (20%) for a charged dopant in GaAs. In 5, a longer line changed it by 0.016 eV (1%) on average. In 29 random cases, two searches from different seeds, one twice as wide and neither with exchanges of atoms, gave main values within 0.05 eV in 25. For a vacancy and an interstitial in SiC they differed by 0.6 and 0.7 eV (19 and 66%). In 6 cases the energy at some charge differed by over 0.1 eV, so the other charges and the levels are less sure. On 67 bindings in 14 semiconductors, r²SCAN in VASP differed by 0.024 eV (2%) on average, and at most by 0.18 eV (43%), for Cu in InP. That leaves out five in which VASP ended in another spin state, and those in which it gave no value. In 58 tests of r²SCAN, PBEsol and RPBE on small cells, these settings gave forces within 0.5% of those at 600 eV with the default cores.", "charge": {"at_the_core": 0, "in_the_perfect_crystal": -1}, "binding_energy_eV": {"r²SCAN": 2.15, "HSE06": 2.11, "dielectric-dependent r²SCAN hybrid": 1.97}, "agreement": "All find attraction. They span 0.18 eV, or 9% of their mean size.", "by_charge": {"+2": {"r²SCAN at the core": "3 C + 1 Si at 1.86–2.43 Å, 0.0 μB", "r²SCAN in the perfect crystal": "4 C at 1.91 Å, 0.0 μB", "binding_eV": {"r²SCAN": 2.71, "HSE06": 3.41}}, "+1": {"r²SCAN at the core": "3 C at 1.85–1.89 Å, 1.0 μB", "r²SCAN in the perfect crystal": "4 C at 1.93 Å, 1.0 μB", "binding_eV": {"r²SCAN": 2.25, "HSE06": 2.55}}, "0": {"r²SCAN at the core": "3 C + 1 Si at 1.85–2.42 Å, 0.0 μB", "r²SCAN in the perfect crystal": "4 C at 1.95 Å, 2.0 μB", "binding_eV": {"r²SCAN": 2.15, "HSE06": 2.31}}, "−1": {"r²SCAN at the core": "3 C + 1 Si at 1.88–2.32 Å, 1.0 μB", "r²SCAN in the perfect crystal": "4 C at 1.98 Å, 3.0 μB", "binding_eV": {"r²SCAN": 1.56, "HSE06": 1.55}}, "−2": {"r²SCAN at the core": "leaves electrons in a band", "r²SCAN in the perfect crystal": "4 C at 1.98–1.99 Å, 2.0 μB, and metastable, as freeing carriers to a band gains 0.41 eV"}}, "charge_levels": {"about": "Transitions between the charges that count, in eV above the perfect crystal's valence edge, so with no shallow, hydrogen-like ones. HSE06 has only the charges that r²SCAN makes stable, or nearly so, in or near its gap, at the core or in the crystal. The core's are given only within the window in which the clean core stays neutral, as judged by the clean array's bands and by opening a bond to trap two carriers.", "r²SCAN": {"crystal's_gap": 1.72, "in_the_perfect_crystal": {"+2/+1": 0.03, "+1/0": 0.41, "0/−1": 0.86}, "window": [0.49, 1.72], "at_the_core": {"0/−1": 1.46}, "binding_eV_with_the_Fermi_level_at_the_window's_ends": [2.17, 1.56]}, "HSE06": {"crystal's_gap": 2.23, "in_the_perfect_crystal": {"+2/+1": 0.06, "+1/0": 0.5, "0/−1": 0.92}, "window": [0.77, 2.23], "at_the_core": {"+2/0": 0.83, "0/−1": 1.68}, "binding_eV_with_the_Fermi_level_at_the_window's_ends": [2.43, 1.55]}}, "by_place": {"about": "r²SCAN's binding at each unlike place that it relaxed, with the charge 0 there and in the perfect crystal.", "columns": ["x from the core's middle (Å)", "y", "the clean site's volume (% over the crystal's)", "nearest atoms", "binding (eV)"], "rows": [[0.1, 0.4, 11.1, "3 C + 1 Si at 1.85–2.42 Å, with 0 μB, for 2 in the crystal", 2.15], [0.1, 0.4, 11.9, "3 C + 1 Si at 1.85–2.42 Å, with 0 μB, for 2 in the crystal", 2.13], [-0.7, 2.9, -4.6, "4 C at 1.94–1.98 Å", 0.67], [-7.9, 7.9, 0.1, "4 C at 1.94–1.96 Å", 0.02, "between the dislocations"]]}, "structures_in_r²SCAN": {"about": "Of the main states. Atoms are given in Å from the guest, with z along the line, and at the core y normal to {111}. The crystal's nearest neighbours are 1.89 Å apart. A Löwdin charge depends on its basis, and suits only a comparison of the two places.", "clean_core": {"period_ang": 6.16, "in_6.16_ang_of_line": {"rings_of_3_4_5_or_7_atoms": {"5": 3}, "atoms_without_their_four_usual_neighbours": {"Si bonded to 3 C and 1 Si": 2}}, "shortest_and_longest_bonds_ang": {"Si–C": [1.84, 2.0], "Si–Si": [2.37, 2.37]}, "least_and_greatest_bond_angle_deg": [91, 124]}, "at_the_core": {"ang_from_the_core's_middle": 0.5, "side": "the extra half-plane's (compressed)", "clean_site's_Voronoi_volume_percent_over_the_crystal's": 11.1, "clean_site's_neighbours": {"C": 3, "Si": 1}, "electron's_potential_energy_at_the_clean_site_over_the_far_atoms'_eV": 0.42, "nearest_atoms": "3 C + 1 Si at 1.85–2.42 Å", "ang_off_its_site": 0.17, "host_atoms_that_moved_over_0.3_bonds": 0, "Lowdin_charge_e": 0.84, "moment_added_to_the_cell_muB": 0.0, "atoms": ["Ni 0.00 0.00 0.00", "C 1.73 -0.67 -0.10", "C -1.68 -0.61 0.64", "C -0.02 1.91 0.31", "Si 0.06 0.13 -2.41", "Si -2.52 -0.01 -0.91", "Si 2.46 -0.03 1.53", "Si 1.41 -2.54 -0.33", "Si -0.89 2.54 -1.18", "Si -1.40 -2.48 0.88", "C -1.59 -0.66 -2.44", "Si 1.76 2.47 0.18", "Si 2.60 -0.05 -1.57", "C -0.44 -3.12 -0.59", "Si -0.89 2.50 1.87", "Si -2.56 -0.03 2.13", "C 0.01 1.93 -2.73"]}, "in_the_perfect_crystal": {"nearest_atoms": "4 C at 1.98 Å", "ang_off_its_site": 0.0, "host_atoms_that_moved_over_0.3_bonds": 0, "Lowdin_charge_e": 1.12, "moment_added_to_the_cell_muB": 3.0, "guest's_Hirshfeld_moment_muB": 1.56, "charge_correction_eV": 0.09, "atoms": ["Ni 0.00 0.00 0.00", "C 0.93 -0.66 -1.61", "C 0.93 -0.66 1.61", "C -1.86 -0.66 0.00", "C 0.00 1.98 0.00", "Si 0.01 0.00 -3.07", "Si 0.01 0.00 3.07", "Si -1.78 -2.50 0.00", "Si 1.77 2.51 0.00", "Si -2.66 0.00 -1.53", "Si 0.89 -2.50 1.54", "Si 0.89 -2.50 -1.54", "Si -2.66 0.00 1.53", "Si 2.66 0.00 -1.54", "Si -0.88 2.51 -1.53", "Si -0.88 2.51 1.53", "Si 2.66 0.00 1.54"]}}, "run_times": ["r²SCAN relaxation of the host alone in the dipole's cell, with a search for lower electronic states, in our DFT code (576 atoms): 290 s on 16 vCPUs (AMD EPYC).", "a search of a defect's sites and shapes, with the learned potential PET-OMat, 2 runs (576 atoms): 169 to 420 s each on 16 vCPUs (AMD EPYC).", "r²SCAN relaxation of the defect in the dipole's cell, with a search for lower electronic states, in our DFT code, 18 runs (576 atoms): 32 to 93 s each on one H100.", "relaxations with a learned potential, and not DFT, 10 runs (576 atoms): 3 to 16 s each on one shared H100.", "r²SCAN relaxation of the host after the guest has left, in the dipole's cell, with a search for lower electronic states, in our DFT code, 2 runs (576 atoms): 19 to 20 s each on one H100.", "HSE06 single point of the defect in the dipole's cell, with a search for lower electronic states, in our DFT code, 4 runs (576 atoms): 52 to 95 s each on one H100.", "HSE06 single point of the host alone in the dipole's cell, with a search for lower electronic states, in our DFT code (576 atoms): 27 s on one H200.", "r²SCAN relaxation of carriers that the clean core traps, in the dipole's cell, with a search for lower electronic states, in our DFT code, 2 runs (576 atoms): 298 to 303 s each on 16 vCPUs (AMD EPYC).", "HSE06 single point of carriers that the clean core traps, in the dipole's cell, with a search for lower electronic states, in our DFT code (576 atoms): 28 s on one H200.", "dielectric-dependent r²SCAN hybrid single point of the defect in the dipole's cell, with a search for lower electronic states, in our DFT code (576 atoms): 164 s on one H100.", "dielectric-dependent r²SCAN hybrid single point of the host alone in the dipole's cell, with a search for lower electronic states, in our DFT code (576 atoms): 38 s on one H200.", "r²SCAN relaxation of the host alone in the perfect supercell, with a search for lower electronic states, in our DFT code (576 atoms): 245 s on 16 vCPUs (AMD EPYC).", "r²SCAN relaxation of the defect in the perfect supercell, with a search for lower electronic states, in our DFT code, 5 runs (576 atoms): 31 to 42 s each on one H100.", "HSE06 single point of the defect in the perfect supercell, with a search for lower electronic states, in our DFT code, 5 runs (576 atoms): 39 to 209 s each on one H100.", "HSE06 single point of the host alone in the perfect supercell, with a search for lower electronic states, in our DFT code (576 atoms): 29 s on one H200.", "dielectric-dependent r²SCAN hybrid single point of the defect in the perfect supercell, with a search for lower electronic states, in our DFT code (576 atoms): 48 s on one H100.", "dielectric-dependent r²SCAN hybrid single point of the host alone in the perfect supercell, with a search for lower electronic states, in our DFT code (576 atoms): 36 s on one H200."]}